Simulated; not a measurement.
{"formula": "La3CTe", "space_group": "P2_1/m", "property": "electric field gradients and quadrupole couplings", "method": {"name": "r²SCAN+rVV10", "program": "dft", "known_error": "In our tests on 74 crystals, none a known magnet or with a U, 83 quadrupole couplings lay typically 10% from the measured ones, but small ones can be far off, and in four salts with nearly degenerate d orbitals Fe's Mössbauer splittings were mostly 1.6 to 3 times too large."}, "notes": ["The gradients are for atoms at rest. Vzz is the tensor's principal value of largest size. A coupling is the size of eQVzz/h, for the isotope's tabulated quadrupole moment Q (Stone, IAEA, INDC(NDS)-0833, 2021). A site's number counts its element's sites in the structure's order.", "Spin–orbit coupling is left out, which can move the gradients at and beside Te. In our tests it moved some heavy elements' by next to nothing, and Bi's in Bi₂Se₃ by over half.", "The gradients are those of the magnetic state, whose order, uneven filling of the orbitals or slight distortion can give a site a gradient or an asymmetry that the structure's symmetry forbids. Where it makes a site's atoms differ, the largest is given. An NQR line leaves out the hyperfine field of that order, which would split it.", "The remaining notes are on the crystal's structure and ground state.", "r²SCAN+rVV10 can give a metal moments that are too large, or that the real one lacks, and can choose the wrong order."], "caution": "Some of these results are doubtful; see the notes after them.", "values": {"sites": {"La1": {"Vzz_1e21_V_per_m2": 11.2, "asymmetry": 0.01, "Vzz_axis": "at 17° to its shortest bond (to C)", "isotope": "139La", "quadrupole_coupling_size_MHz": 55.6, "highest_NQR_line_MHz": 11.9}, "La2": {"Vzz_1e21_V_per_m2": -21.5, "asymmetry": 0.37, "Vzz_axis": "towards a neighbouring C", "isotope": "139La", "quadrupole_coupling_size_MHz": 107, "highest_NQR_line_MHz": 22.6}, "La3": {"Vzz_1e21_V_per_m2": 16.8, "asymmetry": 0.14, "Vzz_axis": "at 88° to its shortest bond (to C)", "isotope": "139La", "quadrupole_coupling_size_MHz": 83.9, "highest_NQR_line_MHz": 17.9}, "C": {"Vzz_1e21_V_per_m2": -0.48, "asymmetry": 0.96}, "Te": {"Vzz_1e21_V_per_m2": -6.21, "asymmetry": 0.66}}}, "structure": {"cell": {"a": 8.83, "b": 4.044, "c": 8.76, "beta": 107.18}, "sites": [["La", "2e", 0.0536, 0.25, 0.3533], ["La", "2e", 0.2305, 0.25, 0.9644], ["La", "2e", 0.6356, 0.25, 0.3283], ["C", "2e", 0.1673, 0.25, 0.6663], ["Te", "2e", 0.675, 0.25, 0.7113]], "relaxed_in": "r²SCAN+rVV10", "starting_structure": "a calculated one from the Alexandria database"}, "ground_state": {"method": "r²SCAN+rVV10", "program": "dft", "energy_above_hull_meV_per_atom": 51, "magnetic_order": "ferromagnetic", "kind_of_order_is_decided_in_this_method": false}, "notes_on_the_results": {"notes": ["At C and Te, a coarser mesh of k-points may change the gradient by up to a quarter, or by 0.04 × 10²¹ V/m² where it is small.", "Where the asymmetry is near 1, Vzz's sign and axis say little.", "The remaining notes are on the crystal's structure and ground state.", "The magnetic order is undecided, since a rougher run with opposed spins, which are slight within the atomic spheres, ended near or below parallel spins and wasn't followed up."]}, "run_times": {"this_property": ["r²SCAN+rVV10 single point with electric field gradients (10 atoms, 1,280 k-points, spin-polarised): 15 min on 32 vCPUs (Intel Xeon).", "r²SCAN+rVV10 single point with electric field gradients (10 atoms, 648 k-points, spin-polarised): 23 min on 16 vCPUs (Intel Xeon).", "Together these used 14 vCPU-hours."]}}